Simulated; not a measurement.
{"formula": "Pd5As", "space_group": "C2/m", "property": "Bader charges", "method": {"name": "r²SCAN, with Bader's analysis of the density", "program": "our DFT code", "known_error": "In our tests on over 100 crystals, our DFT code's and VASP's mean charges of an element differed by 0.01 e in the median, and by about 0.3 e at most, in perchlorates, where our DFT code's match a calculation with all the electrons."}, "notes": ["A Bader charge is not an oxidation state: in a salt it's usually smaller, and in an alloy it also counts how the atoms share the space.", "Our own script averages the atoms' charges, and gives any maximum of the density on a bond between two like atoms of a non-metal or metalloid to those atoms.", "Electrons between the atoms, as in an electride, count as an atom's unless the density has a maximum there.", "The remaining notes are on the crystal's structure and ground state.", "A measured crystal that otherwise matches it is reported with a distortion to a lower symmetry, which the calculated one lacks."], "structure": {"cell": {"a": 5.557, "b": 7.755, "c": 8.516, "beta": 98.82}, "sites": [["Pd", "4g", 0, 0.1832, 0], ["Pd", "4i", 0.2567, 0, 0.5065], ["Pd", "4i", 0.3572, 0, 0.8522], ["Pd", "8j", 0.0372, 0.239, 0.6742], ["As", "4i", 0.2274, 0, 0.2137]], "relaxed_in": "r²SCAN", "starting_structure": "a measured one from the Crystallography Open Database"}, "values": {"mean_charges_e": {"Pd": -0.06, "As": 0.28}, "mean_basin_volumes_Å3": {"Pd": 15.4, "As": 13.7}}, "ground_state": {"method": "r²SCAN", "program": "our DFT code", "energy_above_hull_meV_per_atom": 0, "magnetic_order": "none"}, "notes_on_the_results": {"notes": ["The remaining notes are on the crystal's structure and ground state.", "The crystal's relaxation began in space group C2 with 12 atoms in the primitive cell, and ended within 0.03 Å of the higher symmetry of space group C2/m."]}, "run_times": {"this_property": ["Our DFT code, r²SCAN single point with Bader charges (12 atoms, 540 k-points): 17 s on 16 vCPUs (AMD EPYC)."]}}